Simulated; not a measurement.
{"formula": "Zr4MoZn3", "space_group": "P4/mmm", "property": "plasma frequency and Fermi velocity", "method": {"name": "r²SCAN", "program": "The DFT code and BoltzTraP2 26.3.1", "known_error": "In our tests on 28 metals, its plasma frequencies missed the measured ones by 13% in the median and were mostly too high, most of all in the magnets Fe and FeSn, at 1.7 and 2.6 times the measured."}, "notes": ["BoltzTraP2 interpolated the bands from 330 irreducible k-points. The sums over the Fermi surface are at 300 K, without spin–orbit coupling. The plasma frequency is Drude's, unscreened. All electrons are taken to have one mean free path λ, which isn't calculated. Correlations that make electrons heavier are left out."], "structure": {"cell": {"a": 3.377, "c": 13.011}, "sites": [["Zr", "2g", 0, 0, 0.1205], ["Zr", "2g", 0, 0, 0.3743], ["Mo", "1c", 0.5, 0.5, 0], ["Zn", "1d", 0.5, 0.5, 0.5], ["Zn", "2h", 0.5, 0.5, 0.2488]], "relaxed_in": "r²SCAN", "starting_structure": "a calculated one from the Alexandria database"}, "values": {"plasma_frequency_eV": 3.43, "rms_fermi_velocity_1e5_m_per_s": 3.73, "resistivity_times_mean_free_path_1e-16_ohm_m2": 16.3, "lowest_plasma_frequency_eV": 2.64, "highest_plasma_frequency_eV": 3.77, "resistivity_times_mean_free_path_along_best_axis_1e-16_ohm_m2": 14.0, "resistivity_times_mean_free_path_along_worst_axis_1e-16_ohm_m2": 24.1}, "ground_state": {"method": "r²SCAN", "program": "dft", "energy_above_hull_meV_per_atom": 11, "magnetic_order": "none"}, "notes_on_the_results": {"notes": ["The plasma frequency is 3.77 eV in the ab plane and 2.64 along c, with a root mean square of 3.43. On their own k-mesh, these sums have 0.60 states per eV and atom at the Fermi level.", "The resistivity times λ is 14.0 × 10⁻¹⁶ Ω m² in the ab plane and 24.1 along c, with a harmonic mean of 16.3."]}, "run_times": {"this_property": ["r²SCAN single point with band energies, 2 runs (8 atoms, 288 k-points): 11 s (bands at 63 k-points) and 19 s (bands at 156 k-points) on 4 vCPUs (AMD EPYC).", "r²SCAN single point with band energies, 3 runs (8 atoms, 288 k-points): from 10 s (bands at 330 k-points) to 12 s (bands at 320 k-points) on 16 vCPUs (AMD EPYC), summing to 34 s.", "BoltzTraP2, band interpolation and Boltzmann transport, 3 runs (8 atoms, 6 bands): from 4 s (63 irreducible k-points) to 6 s (330 irreducible k-points) on 4 vCPUs (AMD EPYC), summing to 15 s.", "Together these used 12 vCPU-minutes."]}}